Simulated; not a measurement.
{"formula": "Cu2CdGeSe3S", "space_group": "Cm", "property": "point defect", "of": {"defect": "Ho on Cd's site"}, "method": {"name": "HSE06 supercell at one k-point, with the atoms held where r²SCAN left them after a search in PBEsol, and corrected for its size, with the 4f electrons of Ho held in the core, as many as Ho³⁺ has", "program": "VASP 6.6.1, with our DFT code for the band gap and the permittivities, and pydefect 0.10.1 for the correction", "known_error": "This sort of defect wasn't checked systematically, but donors' levels deeper than 0.1 eV were 0.3 eV from measured ones on average, and anion vacancies' 0.5 eV; any level at which the 4f shell of Ho gains or loses an electron is missing, and so is any charge that needs one."}, "notes": ["Only the nearest neighbours are listed, so longer bonds may be left out.", "A shallow level's depth isn't the hybrid's own, since the model takes its mass and permittivity from the study in r²SCAN.", "The remaining notes are on the crystal's structure and ground state.", "r²SCAN puts Cu's and Ag's filled d levels too high, so such a compound's gap is typically 0.6 to 1.1 eV too narrow, and can close."], "caution": "Some of these results are doubtful; see the notes after them.", "structure": {"cell": {"a": 8.054, "b": 8.074, "c": 6.76, "beta": 126.05}, "sites": [["Cu", "4b", 0, 0.2356, 0], ["Cd", "2a", 0.4869, 0, 0.4781], ["Ge", "2a", 0.9993, 0, 0.4831], ["Se", "2a", 0.6307, 0, 0.2102], ["Se", "4b", 0.1311, 0.2315, 0.757], ["S", "2a", 0.0929, 0, 0.2239]], "relaxed_in": "r²SCAN", "starting_structure": "a calculated one from the Open Quantum Materials Database"}, "values": {"host_band_gap_eV": 1.02, "stable_charges": [1, 0], "transition_levels": [{"charges": "+1/0", "above_valence_band_eV": 1.01, "below_conduction_band_eV": 0.01, "kind": "shallow donor"}]}, "ground_state": {"method": "r²SCAN", "program": "our DFT code", "energy_above_hull_meV_per_atom": 9, "magnetic_order": "none"}, "notes_on_the_results": {"notes": ["Charges from +1 to −1 were calculated, in a supercell of 48 atoms whose images lie 10.5 Å apart. There, at one mean-value k-point, away from Γ, VASP relaxed eleven defect structures with PBEsol, and then, with r²SCAN, the best at each charge that the defect held. A relaxation stops, often at its first step in the second functional, once it is predicted to gain under 4 meV more in the first or 8 meV in the second, and that gain is counted. One that runs out of steps may have up to 50 meV left. The size correction (after Kumagai and Oba) uses a static permittivity of 11.6 to 12.0 by axis, from our DFT code's perturbation theory with r²SCAN. That functional gives this crystal a direct gap of only 0.30 eV, so the permittivity is a rough one, from a coarse k-mesh that avoids the points of high symmetry.", "VASP then ran HSE06 on two of the defect's structures and on the perfect cell, with the atoms held. Those are the states that were stable in r²SCAN or might become so, and the hybrid hasn't tested any other charge. The valence-band top is the perfect cell's highest level, moved by r²SCAN's step from its k-point to the true top, and the gap of 1.0 eV is HSE06's by our DFT code.", "As the Fermi level rises through the gap, the defect's charge goes from +1 to 0. (+1/0) is shallow: no deeper state of its electron was found, and a hydrogen-like model with a calculated band mass of 0.1 free-electron masses binds it by roughly 0.01 eV. No negative state was found to be stable in the gap.", "Counting from the valence-band top, the study from r²SCAN's energies, in the same gap, has (+1/0) shallow, about 0.01 eV from the conduction-band bottom by a hydrogen-like model.", "At a charge of +1, it has 1 S at 2.60 Å and 3 Se at 2.74 to 2.77 Å, where Cd had 1 S at 2.57 Å and 3 Se at 2.65 Å, and lies 0.3 Å off the site.", "The 4f electrons of Ho are held in the core, so any band edge, level or trapping that they would bring is left out. At a charge of −1 the extra electrons spread widely from each of the search's usual starting structures that settled in PBEsol, whose conduction band lies too low. So four distorted starting structures were relaxed again at a k-point where that band lies 0.26 eV higher. The lowest structure that kept those electrons localised was relaxed in r²SCAN at the usual k-point, and kept them there too."]}, "run_times": {"this_property": ["Our DFT code, r²SCAN single point (8 atoms, 60 k-points): 16 s on 4 vCPUs (Intel Xeon Platinum 8175M).", "Our DFT code, HSE06 single point with band energies (8 atoms, 80 k-points, bands at 1 k-point): 80 s on 16 vCPUs (AMD EPYC).", "Our DFT code, r²SCAN single point with band energies (8 atoms, 5×5×5 k-mesh, bands at 4 k-points): 15 s on 4 vCPUs (AMD EPYC).", "Our DFT code, r²SCAN DFPT permittivity and Born charges with their ground state (8 atoms, 48 k-points): 2.5 min on 16 vCPUs (AMD EPYC).", "Our DFT code, r²SCAN DFPT Γ-point phonons with their ground state (8 atoms, 48 k-points): 15 min on 16 vCPUs (AMD EPYC).", "pydefect, finite-size charge corrections, 12 runs: 2 to 3 s each on 4 vCPUs, summing to 26 s.", "Its runs, timed or not, include those on the perfect crystal, and the semilocal search for the defect's structures."]}}